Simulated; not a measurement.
{"material": "amorphous Ge₃₄Sb₃₁Te₃₅", "family": "selector and phase-change alloys", "design": {"base": "Sb", "second": "Te", "second_percent": 35, "third": "Ge", "third_percent": 34, "fourth": null, "fourth_percent": 0}, "nominal_atomic_percent": {"Ge": 34.0, "Sb": 31.0, "Te": 35.0}, "method": "One cell of this glass, which learned potentials quenched from the melt and DFT then relaxed. One cell's values scatter about the glass's. The melts were cooled under a load, which was chosen to bring six trial glasses near their measured densities. So fast a quench leaves more disorder than a real glass has, and the composition may really crystallise or unmix. The cells were relaxed in r²SCAN+rVV10 at one k-point, without spin, first by VASP and then more tightly by our DFT code, which moved this cell's atoms by up to 0.10 Å. The density, the neighbours, the spectrum and HSE06's levels are our DFT code's, of the cells as it left them. The moduli, the formation energy and any dielectric constant are VASP's, of the cells as VASP had left them. A cell counts as relaxed if no force is over 0.15 eV/Å. A learned potential proposes how the ions follow a strain or a field, and directions in which it slides are pinned. That can leave one cell's modulus a fifth too high. The moduli are Voigt's averages, an upper bound. Neighbours are counted within 0.4 Å of the sum of their covalent radii but not across four-membered rings, and their means are over the atoms. The mean bond length averages each kind of bond's median. The formation energy is from the elements' crystals and molecules, whose runs had their own cutoff and k-meshes, with no correction. The electrons' responses are plain r²SCAN's. The spectrum is our DFT code's, of independent electrons on a 2×2×2 mesh, with the empty bands raised by HSE06's shift. Tauc's line is fitted where α is 100,000 to 400,000 per cm. The index is at 1550 nm, from that spectrum alone. The index leaves out the defects' absorption, below the Tauc gap or under 0.25 eV in r²SCAN. A nearly gapless cell's index can be a fifth from the others'. In plain r²SCAN this cell's gap is 0.29 eV at Γ, but it has none on the spectrum's mesh, so a gap at Γ overstates its band gap.", "check_against_measurements": {"summary": "Against measurements on chalcogenide films and glasses, this method's mean error, and its root-mean-square error in a change, were: density 3% low and 4% (32 cases, and 1 with no value); Young's modulus 14% low and 20% (32 cases); index 7% high and 11% (18 cases); dielectric constant κ 4% high and 24% (8 cases, and 2 with no value); Tauc gap 22% low and 29% (27 cases). Over amorphous materials of all sorts, they were 1% high and 2% for 50 bond lengths, and 1% high and 13% for 53 coordination numbers. Between like materials the Tauc gap did no better than predicting no change. There were too few cases to judge dielectric constant κ. No formation energy or thermal conductivity was compared. The check didn't have our DFT code's relaxation, spectra and levels, so the errors with those are untested.", "properties": {"density": {"bar": "met", "least_change_taken_as_resolved": "10%"}, "Young's modulus": {"bar": "missed, with an error in a change of 20%, against a bar of 13% and 44% for predicting no change", "least_change_taken_as_resolved": "22%"}, "refractive index": {"bar": "missed, with an error in a change of 11%, against a bar of 3.5% and 22% for predicting no change", "least_change_taken_as_resolved": "13%"}, "mean bond length": {"bar": "missed, with an error in a change of 2.7% among films, against a bar of 2% and 22% for predicting no change", "least_change_taken_as_resolved": "4%"}, "mean coordination number": {"bar": "missed, with an error in a change of 13% (15% among films), against a bar of 10% and 69% for predicting no change", "least_change_taken_as_resolved": "17%"}}, "failed": {"Tauc gap, between like materials": "an error in a change of 29%, against a bar of 9% and 24% for predicting no change"}}, "atoms_in_the_cell": {"Ge": 33, "Sb": 30, "Te": 34}, "density_g_per_cm3": 5.749, "youngs_modulus_gpa": null, "mean_coordination": 3.155, "mean_bond_length_angstrom": 2.735, "formation_energy_ev_per_atom": 0.086, "refractive_index": 5.345, "bulk_modulus_gpa": null, "shear_modulus_gpa": null, "hse06_gap_between_levels_at_gamma_ev": 0.423, "failures": ["It gave no response to a field. As VASP had left it, its gap in r²SCAN is under 0.25 eV, which is too narrow for a finite field."], "structure_from_the_learned_potential": {"cubic_cell_side_angstrom": 14.335, "positions_angstrom": {"Ge": [[9.207, 1.74, 8.874], [3.494, 2.385, 8.455], [3.886, 10.723, 8.476], [2.32, 13.368, 13.671], [3.032, 12.829, 9.414], [3.947, 13.065, 3.391], [4.767, 3.452, 13.578], [0.683, 12.952, 1.417], [3.963, 13.075, 11.66], [1.33, 7.59, 1.357], [12.998, 11.451, 1.351], [0.608, 12.754, 9.636], [10.989, 2.404, 12.398], [6.94, 0.835, 3.925], [9.46, 9.01, 1.287], [7.259, 12.492, 8.525], [3.475, 0.087, 7.684], [0.017, 7.336, 13.399], [1.354, 2.932, 9.581], [9.494, 3.064, 5.365], [0.061, 9.657, 12.531], [0.317, 10.33, 10.194], [0.999, 2.074, 11.916], [4.364, 10.095, 6.111], [12.091, 0.257, 3.717], [5.745, 0.455, 11.496], [4.014, 4.497, 11.353], [5.712, 13.739, 6.974], [13.853, 5.73, 11.601], [9.587, 6.826, 4.177], [5.435, 12.123, 5.093], [10.357, 6.537, 12.68], [3.097, 5.091, 3.348]], "Sb": [[13.087, 5.795, 3.961], [1.491, 12.242, 3.887], [8.785, 9.341, 3.823], [6.643, 6.727, 12.885], [13.591, 13.948, 7.537], [8.343, 8.16, 7.636], [10.99, 7.443, 6.339], [11.167, 1.976, 1.833], [1.593, 5.554, 9.846], [11.652, 7.656, 0.513], [7.582, 5.391, 7.735], [1.526, 0.246, 5.836], [4.573, 8.847, 13.18], [8.293, 10.742, 14.007], [7.621, 13.139, 1.217], [10.825, 5.476, 2.21], [9.602, 11.996, 7.275], [3.932, 6.415, 7.375], [6.299, 10.154, 9.422], [1.198, 3.174, 5.73], [6.056, 9.559, 1.26], [7.841, 12.599, 4.072], [1.586, 6.535, 5.699], [4.045, 3.729, 6.222], [5.97, 7.953, 5.746], [2.057, 9.378, 4.851], [5.854, 11.244, 12.025], [12.745, 9.43, 8.586], [13.631, 2.58, 7.989], [11.339, 10.058, 4.957]], "Te": [[11.699, 6.535, 10.436], [8.357, 2.492, 2.484], [7.69, 7.058, 1.321], [2.599, 6.504, 13.486], [3.739, 7.768, 3.007], [10.856, 12.46, 2.4], [2.001, 10.54, 14.029], [10.985, 11.484, 9.664], [14.171, 1.01, 2.149], [4.829, 12.379, 0.992], [6.624, 1.553, 13.676], [0.061, 13.905, 12.051], [12.17, 10.812, 13.281], [14.037, 6.389, 7.79], [10.151, 4.239, 7.857], [12.23, 3.196, 4.782], [5.112, 4.642, 1.523], [5.615, 2.641, 9.985], [11.54, 1.283, 10.151], [10.302, 0.372, 6.738], [4.406, 1.276, 3.211], [13.356, 3.523, 13.101], [8.651, 8.294, 11.733], [5.498, 6.408, 10.26], [7.646, 5.17, 4.804], [2.536, 2.092, 14.06], [6.828, 1.737, 6.416], [10.69, 0.319, 13.905], [8.042, 13.742, 10.704], [0.0, 10.881, 6.719], [2.496, 8.962, 9.771], [9.082, 4.196, 12.801], [13.261, 9.231, 2.902], [0.707, 4.989, 1.966]]}}, "structure_relaxed_by_dft": {"cubic_cell_side_angstrom": 14.424, "positions_angstrom": {"Ge": [[9.328, 1.703, 8.891], [3.588, 2.372, 8.586], [4.018, 10.766, 8.627], [2.34, 13.351, 13.731], [3.123, 12.911, 9.488], [4.064, 13.197, 3.64], [4.74, 3.591, 13.676], [0.789, 13.057, 1.547], [4.05, 13.194, 11.775], [1.31, 7.835, 1.326], [13.22, 11.415, 1.394], [0.674, 12.89, 9.712], [11.104, 2.371, 12.457], [6.987, 0.923, 3.899], [9.432, 8.985, 1.194], [7.323, 12.635, 8.741], [3.586, 0.087, 7.726], [14.319, 7.318, 13.339], [1.412, 2.906, 9.655], [9.628, 3.06, 5.406], [0.061, 9.686, 12.555], [0.325, 10.434, 10.222], [0.971, 1.988, 11.945], [4.428, 10.176, 6.224], [12.184, 0.086, 3.659], [5.858, 0.514, 11.652], [4.047, 4.592, 11.334], [5.849, 13.821, 7.066], [13.871, 5.716, 11.531], [9.609, 6.907, 4.155], [5.64, 12.173, 5.217], [10.461, 6.504, 12.735], [2.904, 5.283, 3.337]], "Sb": [[13.07, 5.84, 4.0], [1.577, 12.46, 4.151], [8.786, 9.404, 3.724], [6.686, 6.682, 12.873], [13.789, 14.194, 7.621], [8.339, 8.147, 7.666], [10.964, 7.598, 6.37], [11.257, 1.89, 1.835], [1.621, 5.53, 9.924], [11.757, 7.664, 0.474], [7.678, 5.349, 7.757], [1.619, 0.399, 5.932], [4.591, 8.777, 13.192], [8.344, 10.884, 13.988], [7.404, 13.187, 1.125], [10.88, 5.547, 2.203], [9.581, 12.031, 7.401], [3.821, 6.53, 7.464], [6.432, 10.255, 9.607], [1.339, 3.431, 5.644], [6.071, 9.518, 1.202], [7.923, 12.818, 3.998], [1.436, 6.599, 5.756], [4.096, 3.831, 6.427], [5.935, 7.974, 5.821], [2.034, 9.59, 4.98], [5.862, 11.216, 12.209], [12.79, 9.487, 8.668], [13.857, 2.743, 7.921], [11.323, 10.165, 4.892]], "Te": [[11.693, 6.57, 10.423], [8.449, 2.521, 2.443], [7.643, 7.014, 1.306], [2.383, 6.358, 13.636], [3.587, 7.985, 2.893], [10.971, 12.425, 2.227], [2.012, 10.509, 14.072], [11.006, 11.52, 9.767], [14.285, 1.044, 2.11], [4.668, 12.339, 1.206], [6.597, 1.663, 13.881], [0.037, 13.921, 12.147], [12.336, 10.922, 13.409], [14.088, 6.499, 7.918], [10.244, 4.198, 7.876], [12.285, 3.182, 4.7], [4.973, 4.545, 1.715], [5.728, 2.673, 10.09], [11.69, 1.331, 10.15], [10.447, 0.237, 6.803], [4.442, 1.297, 3.165], [13.476, 3.539, 13.114], [8.746, 8.285, 11.856], [5.486, 6.522, 10.221], [7.765, 5.104, 4.828], [2.604, 1.978, 13.998], [6.992, 1.666, 6.432], [10.78, 0.25, 13.982], [8.173, 13.869, 10.912], [14.324, 10.982, 6.803], [2.527, 9.073, 9.931], [9.157, 4.172, 12.746], [13.379, 9.172, 2.965], [0.533, 5.202, 1.935]]}}, "structure_as_vasp_had_left_it": {"cubic_cell_side_angstrom": 14.432, "positions_angstrom": {"Ge": [[9.286, 1.679, 8.971], [3.585, 2.363, 8.578], [4.002, 10.757, 8.6], [2.351, 13.371, 13.742], [3.119, 12.902, 9.486], [4.07, 13.226, 3.613], [4.746, 3.563, 13.668], [0.776, 13.114, 1.539], [4.059, 13.216, 11.767], [1.318, 7.81, 1.333], [13.249, 11.433, 1.392], [0.666, 12.891, 9.721], [11.11, 2.382, 12.488], [6.993, 0.94, 3.894], [9.458, 9.027, 1.208], [7.328, 12.592, 8.708], [3.583, 0.069, 7.721], [14.33, 7.327, 13.353], [1.405, 2.893, 9.654], [9.626, 3.093, 5.496], [0.065, 9.7, 12.58], [0.328, 10.433, 10.238], [0.978, 1.982, 11.955], [4.416, 10.175, 6.192], [12.163, 0.102, 3.712], [5.889, 0.508, 11.608], [4.054, 4.573, 11.331], [5.847, 13.814, 7.058], [13.887, 5.72, 11.541], [9.617, 6.921, 4.155], [5.632, 12.181, 5.194], [10.47, 6.525, 12.745], [2.896, 5.217, 3.337]], "Sb": [[13.073, 5.89, 4.015], [1.583, 12.47, 4.123], [8.797, 9.432, 3.745], [6.703, 6.687, 12.895], [13.768, 14.18, 7.622], [8.352, 8.183, 7.658], [10.989, 7.599, 6.377], [11.243, 1.909, 1.875], [1.631, 5.522, 9.927], [11.777, 7.683, 0.476], [7.637, 5.388, 7.775], [1.601, 0.375, 5.933], [4.592, 8.778, 13.217], [8.323, 10.892, 13.985], [7.442, 13.226, 1.116], [10.892, 5.555, 2.203], [9.609, 12.015, 7.374], [3.84, 6.53, 7.464], [6.414, 10.217, 9.584], [1.325, 3.391, 5.62], [6.079, 9.547, 1.218], [7.933, 12.835, 4.0], [1.455, 6.603, 5.747], [4.091, 3.821, 6.411], [5.951, 7.984, 5.794], [2.02, 9.577, 4.945], [5.854, 11.214, 12.188], [12.82, 9.46, 8.663], [13.847, 2.733, 7.915], [11.351, 10.181, 4.903]], "Te": [[11.709, 6.587, 10.431], [8.433, 2.554, 2.436], [7.668, 7.045, 1.312], [2.39, 6.356, 13.632], [3.594, 7.927, 2.908], [10.998, 12.439, 2.254], [2.014, 10.512, 14.11], [11.021, 11.496, 9.753], [14.276, 1.079, 2.174], [4.693, 12.383, 1.178], [6.63, 1.653, 13.844], [0.029, 13.928, 12.159], [12.341, 10.944, 13.418], [14.106, 6.476, 7.913], [10.2, 4.216, 7.963], [12.257, 3.23, 4.743], [4.987, 4.561, 1.682], [5.75, 2.685, 10.054], [11.681, 1.327, 10.178], [10.437, 0.25, 6.859], [4.442, 1.324, 3.149], [13.499, 3.542, 13.129], [8.754, 8.298, 11.847], [5.485, 6.532, 10.244], [7.773, 5.118, 4.837], [2.599, 1.972, 14.03], [6.992, 1.663, 6.44], [10.795, 0.26, 14.022], [8.196, 13.816, 10.885], [14.356, 10.977, 6.805], [2.535, 9.074, 9.958], [9.155, 4.194, 12.755], [13.401, 9.167, 2.961], [0.509, 5.187, 1.945]]}}, "notes_on_the_results": {"why_null": "Values of youngs_modulus_gpa, bulk_modulus_gpa and shear_modulus_gpa that aren't known to be sound are left out."}, "run_times": ["melt and quench on a learned NEP in LAMMPS, and an anneal on PET-MAD-S 1.6, 6 runs (97 to 103 atoms): 1,307 to 1,435 s each on 4 vCPUs (AMD EPYC).", "r²SCAN+rVV10 relaxation in our DFT code, 6 runs (97 to 103 atoms): 100 to 261 s each on 8 vCPUs (AMD EPYC).", "r²SCAN optical spectrum and HSE06 levels in our DFT code, 6 runs (97 to 103 atoms): 104 to 193 s each on 16 vCPUs (AMD EPYC)."]}